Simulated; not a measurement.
{"material": "amorphous B₆₉C₃₁ at 2.101 g/cm³", "nominal_atomic_percent": {"B": 69.0, "C": 31.0}, "how_its_cells_were_made": "Learned potentials (NEPs) cooled 6 melts of about 100 atoms (starting temperature 2900 to 3300 K) at 6.3 to 29 K/ps, at the stated density. Of several coolings of each, the amorphous one of lowest energy was annealed by the learned potential PET-MAD. The amorphous ones were 6 from NEP89. VASP, in r²SCAN+rVV10 without spin, then relaxed each glass's atoms at 0 K. Springs hindered gas molecules from forming while it was hot. The density is an input. So fast a quench leaves far more dangling bonds than a real film has, and the composition may really crystallise or unmix.", "cell": "Number 2 of 6. One cell's values scatter about the glass's.", "atoms_in_the_cell": {"B": 70, "C": 31}, "structure": {"method": "A learned potential's quench, last relaxed in r²SCAN+rVV10 by our DFT code.", "cubic_cell_side_angstrom": 9.627, "positions_angstrom": {"B": [[8.33, 9.07, 4.59], [1.56, 4.0, 6.11], [3.39, 0.41, 3.07], [4.94, 2.77, 6.71], [8.8, 3.22, 1.64], [7.25, 3.46, 7.05], [8.81, 2.19, 9.05], [3.14, 5.23, 6.55], [1.02, 6.07, 4.09], [1.51, 8.24, 5.92], [8.47, 8.91, 7.96], [9.12, 0.71, 1.41], [6.73, 8.54, 3.84], [6.56, 0.76, 5.79], [3.5, 8.56, 7.83], [9.15, 6.09, 7.44], [6.64, 3.52, 3.43], [7.18, 0.63, 3.93], [7.65, 7.71, 5.47], [9.03, 2.44, 6.92], [3.5, 4.46, 8.13], [1.76, 8.05, 7.69], [8.06, 6.08, 6.13], [8.78, 4.88, 8.69], [4.53, 7.39, 0.27], [5.95, 7.65, 5.11], [7.07, 9.1, 9.11], [2.79, 6.62, 3.84], [7.97, 9.34, 6.28], [0.16, 5.27, 0.56], [4.18, 1.99, 2.72], [2.38, 1.94, 2.75], [2.73, 6.36, 0.48], [5.99, 3.19, 1.07], [6.36, 8.67, 6.58], [0.2, 8.64, 3.57], [0.74, 7.11, 8.52], [9.27, 0.72, 7.24], [2.99, 7.56, 6.58], [5.22, 4.46, 3.48], [0.86, 5.28, 8.39], [3.09, 0.61, 7.19], [2.89, 8.01, 4.84], [2.32, 5.2, 4.81], [8.31, 0.51, 9.14], [4.78, 0.43, 1.98], [2.84, 9.51, 5.76], [3.41, 2.72, 8.35], [6.33, 2.23, 4.66], [3.6, 6.45, 5.39], [3.19, 2.88, 1.47], [5.4, 4.86, 0.86], [7.44, 1.26, 2.36], [1.86, 0.39, 2.01], [3.7, 4.48, 1.25], [5.24, 9.21, 5.05], [9.07, 0.72, 3.61], [6.46, 6.77, 8.64], [4.73, 1.97, 0.99], [1.23, 0.02, 6.99], [3.28, 9.06, 1.57], [1.7, 1.9, 1.03], [0.36, 3.72, 4.22], [3.93, 3.32, 5.14], [6.35, 9.47, 2.4], [7.55, 3.54, 5.16], [7.52, 0.1, 1.01], [0.26, 1.96, 4.42], [4.27, 0.26, 0.32], [2.47, 0.44, 0.21]], "C": [[7.97, 6.32, 8.61], [2.23, 9.5, 8.31], [9.52, 4.59, 1.96], [0.39, 9.5, 2.36], [4.67, 8.62, 8.89], [3.48, 7.46, 1.42], [1.26, 6.17, 0.08], [8.36, 3.38, 8.17], [2.38, 3.53, 4.88], [3.73, 9.4, 4.52], [5.16, 6.32, 5.28], [0.26, 4.97, 3.24], [0.06, 2.12, 0.81], [7.07, 4.81, 6.09], [4.43, 5.28, 2.43], [1.11, 7.63, 4.41], [5.63, 5.16, 5.88], [1.93, 4.54, 7.47], [3.22, 1.96, 0.1], [9.17, 3.05, 5.4], [3.65, 6.48, 2.51], [3.91, 5.31, 9.46], [7.26, 2.83, 2.05], [6.43, 2.29, 6.28], [4.95, 2.86, 3.92], [8.86, 7.45, 8.38], [3.83, 1.89, 7.19], [6.06, 8.31, 8.2], [5.4, 6.13, 9.62], [4.53, 4.3, 6.43], [1.58, 2.54, 3.98]]}}, "density": {"method": "It's an input.", "g_per_cm3": 2.1}, "pressure": {"method": "The static pressure at that density, in r²SCAN+rVV10 by our DFT code.", "known_error": "It was within 1.5 GPa of VASP's in 19 films. It depends on the quench, and isn't a prediction of a deposited film's stress.", "gpa": -9.6}, "thermal_conductivity": {"method": "Calculated by the harmonic theory of Allen and Feldman, in r²SCAN+rVV10 without spin, by our plane-wave PAW DFT code. That relaxed the cell's atoms again at its volume, to 0.003 eV/Å, and found its force constants by perturbation theory, at 500 eV and the k-point (¼, ¼, ¼). They were interpolated to 4×4×4 wavevectors. The long-ranged forces of the Born charges are left out in this cell, where the filled and empty levels at that k-point, which may be a defect's, lie within 0.5 eV, and the levels there are smeared by 0.05 eV. A mode's diffusivity sums its couplings to the others by the heat flux, and we gave that sum's delta function a Gaussian's standard deviation of 2.1 meV, which is four spacings of the lower half of the modes. The modes have Bose–Einstein statistics, and the structure is frozen at every temperature. Anharmonicity, the long free paths of sound waves, any electrons' heat and a film's interfaces are left out.", "known_error": "It failed its check, and can read far too low. For 17 films of silicon nitride, silicon and carbon at room temperature, it gave a median 0.7 of the measured value, and 0.4 to 1.0 for eight in ten. It told them apart no better than one constant does. Hydrogenated silicon came out at a third of the measured value, and a bulk diamond-like carbon at under a tenth. Three carbon films read 0.8 to 1.5 at room temperature, and 0.4 to 0.9 at 100 K.", "cautions": ["Some of these results are doubtful; see the notes after them."], "at_300_k_w_per_m_k": 1.5, "along_x_y_and_z_at_300_k_w_per_m_k": [1.45, 1.64, 1.42], "by_temperature_w_per_m_k": {"100 K": 0.44, "150 K": 0.774, "200 K": 1.07, "250 K": 1.32, "300 K": 1.5, "400 K": 1.76, "500 K": 1.91, "600 K": 2.01}, "notes_on_the_results": {"cautions": ["In this cell, halving or doubling the Gaussian changes the value at 100 K by 25%."]}}, "run_times": ["r²SCAN+rVV10 relaxation, perturbation theory and Allen–Feldman sums in our DFT code (101 atoms): 299 s on 16 vCPUs (AMD EPYC)."]}